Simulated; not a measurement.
{"formula": "Ti5CoPd4", "space_group": "Pmm2", "property": "magnetic moments under pressure", "method": {"name": "r²SCAN, from cells of slightly less and more volume with the shape and atoms relaxed, at 0 K", "program": "dft", "known_error": "In our tests of r²SCAN on three strongly magnetic metals, the net moment's fall with pressure was within 12% of the measured one in two of them, but three times too small in YFe₂, and in 29 crystals whose d ln m/d ln V was 1 or more, another meta-GGA found no magnetic order in half, and typically differed by a factor of two in the rest."}, "notes": ["The remaining notes are on the crystal's structure and ground state.", "r²SCAN puts the magnetic metals Cr, Fe and Co too low in energy beside many of their compounds, so one that has been made can seem unstable, most of all where that element is among its competing phases.", "r²SCAN can give a metal moments that are too large, or that the real one lacks, and can choose the wrong order."], "caution": "The crystal's structure or ground state is in some doubt; see the notes after the results.", "values": {"log_moment_slope_with_log_volume": 1.28, "hydrostatic_bulk_modulus_GPa": 154}, "structure": {"cell": {"a": 2.871, "b": 14.27, "c": 3.684}, "sites": [["Ti", "1a", 0, 0, 0], ["Ti", "2g", 0, 0.2026, 0.0002], ["Ti", "2g", 0, 0.4087, 0.9965], ["Co", "1d", 0.5, 0.5, 0.4886], ["Pd", "2h", 0.5, 0.1011, 0.5], ["Pd", "2h", 0.5, 0.3035, 0.5017]], "relaxed_in": "r²SCAN", "starting_structure": "a calculated one from the Alexandria database"}, "ground_state": {"method": "r²SCAN", "program": "dft", "energy_above_hull_meV_per_atom": 60, "magnetic_order": "antiferromagnetic"}, "notes_on_the_results": {"notes": ["With 2% less and more volume (steps of 0.02 in ln V), and the shape and atoms relaxed, in the same magnetic order, the pressure changes by +3.23 and −2.93 GPa, which is a bulk modulus of 154 GPa. Each 1% of volume changes a by 0.46%, b by 0.46% and c by 0.09%.", "The integral of the spin density's size, which is 0.53 μB per atom, changes by −2.59% when squeezed and by +2.51% when stretched, so d ln m/d ln V is 1.28.", "The remaining notes are on the crystal's structure and ground state.", "The crystal's structure is within 0.1 Å of space group Pmmm.", "The crystal's relaxation began in space group P4/mmm with 10 atoms in the primitive cell, and didn't keep that symmetry.", "Against the structure on which the magnetic orders were first compared, the lowest one's relaxation strains the crystal by up to 12.6%."]}, "run_times": {"this_property": ["r²SCAN relaxation in a fixed cell, 8 runs (20 atoms, 324 k-points, spin-polarised): from 3.0 min (2 steps) to 6.9 min (4 steps) on 16 vCPUs (Intel Xeon), summing to 38 min."]}}